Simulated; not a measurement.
{"formula": "GaAs", "space_group": "F-43m", "property": "point defect", "of": {"defect": "Cu on Ga's site"}, "method": {"name": "DD-RSH-CAM supercell at one k-point, with the atoms relaxed from where r²SCAN left them after a search in PBEsol, and corrected for its size, with r²SCAN's changes of energy in a larger supercell of 128 atoms", "program": "VASP 6.6.1, with our DFT code for the band gap and the permittivities, and pydefect 0.10.1 for the correction", "known_error": "This sort of defect wasn't checked systematically, but donors' levels deeper than 0.1 eV were 0.4 eV from measured ones on average, and anion vacancies' 0.2 eV; those tests had no larger supercell and no relaxation in the hybrid. This method failed a later check on 3d metals on a host atom's site, though it would have passed without the cases in Ge. It missed 4 of 13 measured levels, and we allowed at most a fifth. With each missed one put at a band edge, it was off by 27% of the gap on average, and a guess of mid-gap by 28%. That leaves out 32 more, which it hadn't settled or hadn't been run for. Of the 8 in hosts other than Ge it missed 1, and was off by 19%, against that guess's 23%."}, "notes": ["Only the nearest neighbours are listed, so longer bonds may be left out."], "caution": "Some of these results are doubtful; see the notes after them.", "values": {"host_band_gap_eV": 1.53, "stable_charges": [0, -1, -2], "further_charges_may_be_stable": true, "transition_levels": [{"charges": "0/-1", "above_valence_band_eV": null, "below_conduction_band_eV": null}, {"charges": "-1/-2", "above_valence_band_eV": 0.86, "below_conduction_band_eV": 0.67}], "capture_of_a_carrier": {"charge_before": -2, "captures": "hole", "zero_phonon_line_eV": 0.86, "relaxation_energy_eV": 0.24, "mean_phonon_energy_meV": 17, "huang_rhys_factor": 13.8, "classical_barrier_to_nonradiative_capture_eV": 0.4, "emission_peak_if_radiative_eV": 0.62, "emission_width_at_300_K_eV": 0.27}}, "measured": ["Measured on GaAs (F-43m): defect level above the valence band 0.15 eV (for Cu, double acceptor, first ionisation level).", "Measured on GaAs (F-43m): defect level above the valence band 0.47 eV (for Cu, acceptor, second ionization level (E2)).", "Measured on GaAs (F-43m): defect level above the valence band 0.14 eV (for Cu, acceptor, second of five levels).", "Measured on GaAs (F-43m): defect level above the valence band 0.44 eV (for Cu, second acceptor level, Cu2-, substitutional).", "Measured on GaAs (F-43m): defect level above the valence band 0.44 eV (for Cu, substitutional, double acceptor, second acceptor level (Cu2-))."], "structure": {"cell": {"a": 5.666}, "sites": [["Ga", "4a", 0, 0, 0], ["As", "4c", 0.25, 0.25, 0.25]], "relaxed_in": "r²SCAN", "starting_structure": "a measured one from the Crystallography Open Database"}, "ground_state": {"method": "r²SCAN", "program": "our DFT code", "energy_above_hull_meV_per_atom": 0, "magnetic_order": "none"}, "notes_on_the_results": {"notes": ["Charges from 0 to −4 were calculated, in a supercell of 54 atoms whose images lie 12.0 Å apart. There, at one mean-value k-point, away from Γ, VASP relaxed 13 defect structures with PBEsol, and then, with r²SCAN, the best at each charge that the defect held. A relaxation stops, often at its first step in the second functional, once it is predicted to gain under 4 meV more in the first or 8 meV in the second, and that gain is counted. One that runs out of steps may have up to 50 meV left. The size correction (after Kumagai and Oba) uses a static permittivity of 13.6.", "VASP then relaxed the perfect cell and three of the defect's structures in DD-RSH-CAM, on the same lattice. The perfect cell's atoms hardly moved. The valence-band top is the perfect cell's highest level, moved by r²SCAN's step from its k-point to the true top, and the gap of 1.5 eV is DD-RSH-CAM's by our DFT code. DD-RSH-CAM's share of exact exchange falls from 100% at short range to 9% at long range, which is the inverse of the crystal's electronic permittivity, and is half way between at 0.4 Å.", "A carrier is widely spread in the hybrid. In so small a cell its exchange with itself and the size correction then make its level too deep, so that isn't settled. In our tests such acceptors came out 0.15 to 0.35 eV deeper than measured.", "With r²SCAN, VASP also relaxed the states that are stable or nearly so in a larger supercell, of 128 atoms whose images lie 16.0 Å apart, and corrected them likewise. That changed their energies by +0.13 eV at 0, +0.08 eV at −1 and −0.01 eV at −2. DD-RSH-CAM wasn't run in that cell, and its energies at those charges are given the same changes.", "As the Fermi level rises through the gap, the defect's charge goes from 0 to −1, then −2. (0/−1) isn't settled, and came out 0.16 eV above the valence-band top and 1.37 eV below the conduction-band bottom. (−1/−2) lies 0.86 eV above the valence-band top and 0.67 eV below the conduction-band bottom. No positive state was found to be stable in the gap.", "Counting from the valence-band top, the study from r²SCAN's energies, in HSE06's gap of 1.4 eV, has (0/−1) at 0.20 eV; (−1/−2) at 0.56 eV. That puts (0/−1) 1.15 eV and (−1/−2) 0.80 eV below HSE06's conduction-band bottom.", "At a charge of −2, it has 4 As at 2.36 Å, where Ga had 4 As at 2.45 Å. At a charge of −1, with one unpaired electron and 82% of the atoms' spin on one Cu, it has 4 As at 2.42 Å, where Ga had 4 As at 2.45 Å. At a charge of 0, it has 4 As at 2.35 to 2.41 Å, where Ga had 4 As at 2.45 Å.", "The defect's own relaxation in DD-RSH-CAM gained 0.02 eV at 0, 0.10 eV at −1 and 0.01 eV at −2. At a charge of 0 a carrier has a wide orbital, which in so small a cell gains up to 0.15 eV too much by exchange with itself, so it may be bound that much less.", "At a charge of −2 the defect can capture a hole from the valence-band top, which frees 0.86 eV. The atoms then move, by 2.1 amu^½ Å in mass-weighted distance, and give 0.24 eV to phonons, so the emission peaks at 0.62 eV. Of that relaxation, 0.06 eV is the correction for the cell's size, mostly for the ions' polarisation beyond it. The motion and its forces are only those within the cell. By the forces that set off that motion, the phonons' mean energy is 17 meV, and so the Huang–Rhys factor is 14. That makes the band 0.15 eV wide at half its height in the cold, and 0.27 eV at 300 K. The two states' parabolas cross 0.40 eV up, which is the classical barrier to capture without light. Any error in DD-RSH-CAM's gap passes into these energies. Stiff modes rule the phonons' mean energy, so the Huang–Rhys factor is a lower bound. This hybrid's light wasn't checked against measurement.", "Where Cu has a partly filled d or f shell, its levels are less sure, since its starting structures and spins are r²SCAN's, and a hybrid too can misplace such a shell. No run was made at a positive charge, since the search stops where PBEsol shows no level of the defect's own for more holes, so such a state isn't ruled out.", "The remaining notes are on the crystal's structure and ground state.", "At its size, the gap in r²SCAN is typically 20 to 40% too narrow, by our tests, and can be under half the real one."]}, "run_times": {"this_property": ["Our DFT code, r²SCAN DFPT permittivity and Born charges with their ground state (2 atoms, 8×8×8 k-mesh, 8×8×8 k-mesh for the density and further k-points of its own for the field's response): 8 s on 4 vCPUs (Intel Xeon).", "Our DFT code, RPA@r²SCAN dielectric matrix at one q-point with its ground state (2 atoms, 2×2×2 k-mesh, 408 empty bands, 150 eV screening cutoff): 3 s on 4 vCPUs (Intel Xeon).", "Our DFT code, DD-RSH-CAM single point (2 atoms, 7×7×7 k-mesh): 7 s on 16 vCPUs (Intel Xeon).", "Our DFT code, DD-RSH-CAM's screened stand-in single point with band energies (2 atoms, 7×7×7 k-mesh, bands at 1 k-point): 9 s on 16 vCPUs (Intel Xeon).", "Our DFT code, r²SCAN single point (2 atoms, 6×6×6 k-mesh): 3 s on 4 vCPUs (AMD EPYC).", "Our DFT code, HSE06 single point with band energies (2 atoms, 7×7×7 k-mesh, bands at 1 k-point): 8 s on 16 vCPUs (AMD EPYC).", "Our DFT code, r²SCAN single point with band energies (2 atoms, 7×7×7 k-mesh, bands at 4 k-points): 4 s on 4 vCPUs (AMD EPYC).", "Our DFT code, r²SCAN DFPT Γ-point phonons, permittivity and Born charges with their ground state (2 atoms, 8×8×8 k-mesh, 8×8×8 k-mesh for the density and further k-points of its own for the field's response): 16 s on 4 vCPUs (Intel Xeon).", "pydefect, finite-size charge corrections, 21 runs: 2 to 4 s each on 4 vCPUs (AMD EPYC), summing to 60 s.", "Its runs, timed or not, include those on the perfect crystal, and the semilocal search for the defect's structures."]}}